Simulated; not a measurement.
{"formula": "RbAgPuSe3", "space_group": "Cmcm", "property": "orbital make-up of the electronic states", "method": {"name": "r²SCAN+rVV10, with Löwdin's projections of the states", "program": "our DFT code", "known_error": "In our tests on 61 crystals, our DFT code and VASP agreed within 0.05 eV on a centre and 1 point on a share nine times in ten, but another choice of orbitals often changes a share by 10 to 60% of itself, and typically moves a centre by 0.1 eV, or by 0.3 for an early metal's d and 0.7 for a metal's p."}, "notes": ["Our DFT code projects the states on free atoms' orbitals, made orthogonal by Löwdin's method, and our own script averages over energy, so counts and shares are approximate.", "A shell's centre is the mean energy of the middle 80% of its filled states, over all its element's atoms, and its marks are the means around their 10% and 90% points. Its count includes its share of the bonds, so a formally empty shell has one too.", "Energies are from the valence-band top, and states are counted down to −12 eV, or −17 for Rb 4p, Pu 6d and Se 4p. A shell may have gaps between its marks, so its centre is a mean and needn't be a level. Weight in a distant band can pull a mark far out, and the centre too.", "In reality the 5f states of Pu are much changed by spin–orbit coupling and by correlation, which are left out, so their figures are only a rough guide.", "The shares of the highest filled and the lowest empty state are means over any states that are degenerate with them. Those within 0.3 eV can differ, since a flatter band nearby can outweigh that state.", "The rest of the states lies in shells that aren't named, such as most elements' outer s, or in no orbital, as between the atoms. Most metals' empty p shells aren't projected on, so their neighbours' counts and shares take in part of that weight.", "The d shell of Pu is wide enough to take in part of the neighbours' states, so its weight in the filled states can be too high.", "These states are calculated without spin–orbit coupling, which would split Rb 4p and Se 4p.", "The remaining notes are on the crystal's structure and ground state.", "A partly filled 5f shell has several states in r²SCAN, and a calculation can end in one that is up to 0.1 eV per atom above the lowest, with another gap and another ranking of the magnetic orders.", "r²SCAN puts the filled 5f levels of plutonium too high and the empty ones too low, so the real gap may be much wider than r²SCAN's.", "r²SCAN+rVV10 can choose the wrong magnetic order, or give one to a crystal that really has none."], "caution": "The crystal's structure or ground state is in some doubt; see the notes after the results.", "structure": {"cell": {"a": 4.249, "b": 14.728, "c": 10.815}, "sites": [["Rb", "4c", 0, 0.2536, 0.25], ["Ag", "4c", 0, 0.5429, 0.25], ["Pu", "4a", 0, 0, 0], ["Se", "4c", 0, 0.9357, 0.25], ["Se", "8f", 0, 0.3738, 0.54]], "relaxed_in": "r²SCAN+rVV10", "starting_structure": "a calculated one from the Open Quantum Materials Database"}, "values": {"filled_shells": {"Rb 4p": {"electrons_per_atom": 6.0, "centre_eV": -10.72, "lower_mark_eV": -10.8, "upper_mark_eV": -10.6}, "Ag 4d": {"electrons_per_atom": 9.7, "centre_eV": -3.97, "lower_mark_eV": -4.6, "upper_mark_eV": -1.8}, "Pu 6d": {"electrons_per_atom": 2.4, "centre_eV": null, "lower_mark_eV": null, "upper_mark_eV": -1.3}, "Pu 5f": {"electrons_per_atom": 5.1, "centre_eV": -1.4, "lower_mark_eV": -2.2, "upper_mark_eV": -0.5}, "Se 4p": {"electrons_per_atom": 4.6, "centre_eV": -2.12, "lower_mark_eV": -4.2, "upper_mark_eV": -0.7}}, "shares_within_0.3_eV_of_the_valence_band_top_percent": {"Pu 5f": 62, "Se 4p": 30, "Ag 4d": 5, "Pu 6d": 2, "the rest": 2}, "shares_within_0.3_eV_of_the_conduction_band_bottom_percent": {"Pu 5f": 85, "Se 4p": 11, "Pu 6d": 1, "Ag 4d": 1, "the rest": 2}, "shares_of_the_highest_filled_state_percent": {"Pu 5f": 77, "Se 4p": 18, "Ag 4d": 4, "the rest": 1}, "shares_of_the_lowest_empty_state_percent": {"Pu 5f": 98, "the rest": 1}}, "ground_state": {"method": "r²SCAN+rVV10", "program": "our DFT code", "energy_above_hull_meV_per_atom": 0, "magnetic_order": "antiferromagnetic"}, "notes_on_the_results": {"notes": ["Part of Pu 6d lies far down, among the s bands, which pull its lower mark down to −12.4 eV, and can pull its centre too, which comes out at −4.16 eV, so neither is given as a value.", "The highest energy at which Rb 4p holds most of the states is −10.56 eV, and the next band begins 5.65 eV above that.", "The remaining notes are on the crystal's structure and ground state.", "The ground state's moments on plutonium are the spins alone, without the orbital moments that spin–orbit coupling brings. The real moments on plutonium, and their order, may be quite different, or they may vanish.", "The ground state's band edges weren't searched for again with spin–orbit coupling, so its gap with that may be too wide."]}, "run_times": {"this_property": ["Our DFT code, r²SCAN+rVV10 single point with density of states (24 atoms, 63 k-points, 260-point k-mesh for the density of states, spin-polarised): 3.4 min on 16 vCPUs (AMD EPYC)."]}}